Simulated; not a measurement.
{"property": "local vibrational modes of a defect", "host": "β-Ga₂O₃", "formula": "Ga2O3", "defect": "Fe on a site of Ga paired with an interstitial H", "symbol": "Fe_Ga–H_i", "charge": "0", "space_group_of_the_host": "C2/m", "series": ["Local modes of an interstitial H paired with another defect, in β-Ga₂O₃", "Local modes of Fe_Ga–H_i in β-Ga₂O₃, by charge", "Local modes of Fe_Ga–H_i(0) across hosts"], "method": "Every value is calculated by DFT, and not measured, in the plane-wave PAW program VASP 6.6.1, and is in the meta-GGA r²SCAN unless it's under another method's name. The cell has 170 sites, on the lattice of r²SCAN in our DFT code, with one mean-value k-point, a cutoff of 500 eV and the PAW files Fe_pv, Ga_d_GW, H_GW and O_GW_new. Each run began with a rough one in PBEsol. The form and spin that it starts from were the lowest at this charge in HSE06, in a search of many sites, shapes and spins in our DFT code, on an earlier build, in which this charge is stable for some Fermi levels. That leaves out states whose carrier spreads into the host's bands. Such a search misses a lower form in about 4% of cases. r²SCAN relaxed that start, and moved the light atom (H#1) by ±0.02 Å along three axes. The other force constants began as the perfect supercell's in r²SCAN, with guessed springs for new bonds. Those that a local mode needs were then calculated, by further moves along it, until at least 95% of it lay along calculated moves. That analysis is by our own code. To compare methods, r²SCAN, the screened hybrid HSE06 and the GGAs PBEsol and RPBE were each set to relax the defect in a cell of 80 sites with one k-point, and to move it there along the highest of those modes, up to three (only the highest of a degenerate set), allowing for a small change in their shape. All keep that one lattice. Each method's own would change its values. A stretch's anharmonic levels solve Schrödinger's equation on r²SCAN's curve along that mode alone. That leaves out its coupling to bends, rotation and the neighbours' own motion, which matters most for H between two atoms or in a strong hydrogen bond. There is no dispersion term, spin–orbit coupling, temperature or zero-point expansion of the lattice.", "lab_check": "For modes of H, r²SCAN passed a check against 43 measured lines, mostly stretches, in Si, Ge, III–V and II–VI compounds and oxides. Taking the anharmonic fundamental where one is given, it was 3.3% off on average and 12% at worst, and its changes between defects in one host were 15% off, with the right sign in all 61 that were over 3%. Ten of those stretches have only a harmonic value, which was 5% too high on average. With the same anharmonic shifts, HSE06 was about 4% off (mostly too high), PBEsol 6% (mostly too low) and RPBE 3%. Over both H and heavier atoms, 45 isotope shifts were 4.6% off. Most of the measured lines were read in abstracts, reviews and tables, and no mode in a gap of the host's bands was among them.", "known_error": "Most defects' modes in such crystals differ by under 3% between this cell and a smaller one. But among those for which the smaller was given up, as here, they differed by up to 15%, and no cell larger than this one was tried. Harder PAW files at 950 eV changed 115 defects' modes by 0.5% on average and 7% at most. Moving every atom changed three defects' by at most 0.2%. A mode near a band's edge can count as local in one cell and not in another, and one can be missed if it's weakly localised, above all in a gap, or if it lies mostly on a displaced neighbour. Under 1,000 cm⁻¹ HSE06's values, which come from its forces, are now and then rough. ", "definitions": "A local mode here lies outside the perfect crystal's phonon bands (over 1% above their top, or in a gap and 2.5% clear of them), and has at least 30% of its kinetic energy on the light atoms and their neighbours. The defect's other atoms may have modes of their own, which are given apart, and only where they were calculated and lie over 2% above the bands. The point group is that of the atoms within about 3 Å of the defect, to 0.05 Å. Modes that it makes degenerate are given as one, at their mean, since the cell's shape and its k-points can split them, and can lower the point group too. Wavenumbers are harmonic unless they're called anharmonic, and are for each element's commonest isotope. Whether a mode shows in infrared absorption or Raman scattering isn't calculated. A light atom's force constants and own wavenumbers are with every other atom held, along its three principal axes, and aren't lines of a spectrum. Its quartiles are those of the wavenumbers among which its kinetic energy along that axis is shared once all atoms move. Inside the host's bands these are rough, since they rest mostly on the perfect crystal's force constants, and are no sharp lines. A small v is a vacancy.", "notes": ["In r²SCAN an empty level lies only 0.22 eV above a filled one of the same spin, which can soften its modes too much.", "A smaller cell, of 80 sites, was tried first and given up. A light atom's bond came out 0.6% off the search's."], "structure_in_r²SCAN": {"shape": "One Fe lies on a 6-fold site of Ga, with 6 O at 1.97 to 2.28 Å. One H lies between the sites, with 1 O at 0.99 Å. Those two atoms are 3.02 Å apart.", "point_group": "C1", "atoms_Å": {"H#1": "0.000 0.000 0.000", "O#2": "-0.880 0.363 0.273", "Fe#3": "-1.374 2.136 1.625", "O#4": "1.338 -0.877 -0.700"}, "largest_force_left_eV/Å": 0.006}, "electrons_in_r²SCAN": {"net_spin_μB": 4, "moments_in_the_atoms'_spheres_μB": {"Fe#3": 3.63}, "least_gap_within_one_spin_at_the_k_point_eV": 0.22, "energies_of_other_net_spins_above_it_unrelaxed_with_80_sites_and_one_k_point_eV": {"2 μB": 0.95, "6 μB": 1.77}}, "top_of_the_host's_phonon_bands_in_r²SCAN": "809 cm⁻¹, from the force constants of a perfect cell of 170 sites. Those lack the long-range field of the longest longitudinal optical waves, which may lie higher, or in a gap. Without that field a gap among the optical bands can also close, and a mode in it then isn't listed.", "local_modes": [{"r²SCAN_wavenumber_cm⁻¹": 3218, "degeneracy": 1, "lies": "298% above the host's phonon bands", "motion": "It mainly stretches O#2–H#1.", "shares_of_its_kinetic_energy": {"H#1": 0.94, "O#2": 0.06}, "moves_for_a_longest_of_1": {"H#1": "0.92 -0.33 -0.21", "O#2": "-0.06 0.02 0.02"}, "changes_of_bonds_with_those_moves": {"H#1–O#2": 1.06}, "isotopes_in_r²SCAN": [{"change": "D in place of H at H#1", "wavenumber_cm⁻¹": 2345, "shift_cm⁻¹": -873.5, "ratio_of_H's_to_D's": 1.373}, {"change": "¹⁸O in place of ¹⁶O at O#2", "wavenumber_cm⁻¹": 3208, "shift_cm⁻¹": -10.7}], "anharmonic_in_r²SCAN": {"fundamental_cm⁻¹": "not found, as the curve doesn't confine it", "change_in_O#2–H#1_in_Å_and_energy_in_eV": ["-0.267 2.873", "-0.133 0.470", "0.000 0.000", "0.133 0.225", "0.267 0.633"]}, "by_method_with_80_sites_and_one_k_point_cm⁻¹": {"r²SCAN": 3203, "HSE06": 3324, "PBEsol": 2845, "RPBE": 2981}, "methods'_range_as_%_of_their_mean": 15.5}, {"r²SCAN_wavenumber_cm⁻¹": 1228, "degeneracy": 1, "lies": "52% above the host's phonon bands", "motion": "H#1 moves across its bond to O#2: a bend, or wag.", "shares_of_its_kinetic_energy": {"H#1": 0.96, "O#2": 0.03}, "moves_for_a_longest_of_1": {"H#1": "-0.14 0.28 -0.95"}, "isotopes_in_r²SCAN": [{"change": "D in place of H at H#1", "wavenumber_cm⁻¹": 890, "shift_cm⁻¹": -337.8, "ratio_of_H's_to_D's": 1.379}, {"change": "¹⁸O in place of ¹⁶O at O#2", "wavenumber_cm⁻¹": 1226, "shift_cm⁻¹": -2.1}], "by_method_with_80_sites_and_one_k_point_cm⁻¹": {"r²SCAN": 1236, "HSE06": 1241, "PBEsol": 1251, "RPBE": 1244}, "methods'_range_as_%_of_their_mean": 1.2}], "light_atoms_in_r²SCAN": [{"atom": "H#1", "neighbours_Å": {"O#2": 0.991}, "nearest_N_O_or_F_that_it_faces": "O#4, at 1.75 Å from it and 2.72 Å from O#2, with an angle of 167° at the H", "principal_axes": [{"axis": "-0.92 0.33 0.21", "force_constant_eV/Å²": 36.1, "own_wavenumber_cm⁻¹": 3121, "quartiles_cm⁻¹": [3220, 3220, 3220]}, {"axis": "0.11 -0.29 0.95", "force_constant_eV/Å²": 5.4, "own_wavenumber_cm⁻¹": 1207, "quartiles_cm⁻¹": [1230, 1230, 1230]}, {"axis": "0.37 0.90 0.23", "force_constant_eV/Å²": 2.09, "own_wavenumber_cm⁻¹": 750, "quartiles_cm⁻¹": [800, 810, 810]}], "harmonic_zero_point_energy_saved_by_D_meV": 89}], "bonds_by_method_with_80_sites_and_one_k_point_Å": {"H#1–O#2": {"r²SCAN": 0.992, "HSE06": 0.985, "PBEsol": 1.021, "RPBE": 1.006}, "H#1···O#4": {"r²SCAN": 1.736, "HSE06": 1.756, "PBEsol": 1.649, "RPBE": 1.652}}, "host_crystal": {"primitive_cell_Å": ["0.0000 3.0398 0.0000", "-1.3888 0.0000 5.6410", "6.1283 -1.5199 0.0022"], "supercell_matrices": {"170 sites": [[-2, -2, -1], [-4, 1, 0], [1, -1, -2]], "80 sites": [[-1, 1, -1], [2, 0, -1], [-3, -1, -1]]}}, "run_times": ["r²SCAN relaxation, force constants and local modes, in VASP, in the small cell, begun again by direct minimisation as density mixing had failed (81 atoms): 16,623 s on 16 vCPUs (AMD EPYC).", "r²SCAN relaxation, force constants and local modes, in VASP, in the main cell (171 atoms): 29,328 s on 32 vCPUs (AMD EPYC).", "r²SCAN relaxation and displacements, in VASP, in the small cell (81 atoms): 2,718 s on 16 vCPUs (AMD EPYC).", "another method's or cell's relaxation and displacements, in VASP, with no result as it passed its time limit: 43,204 s on 32 vCPUs (Intel Xeon).", "HSE06 relaxation and displacements, in VASP, in the small cell, begun again by direct minimisation as density mixing had failed (81 atoms): 42,422 s on 60 vCPUs (AMD EPYC).", "PBEsol relaxation and displacements, in VASP, in the small cell (81 atoms): 2,431 s on 16 vCPUs (Intel Xeon).", "RPBE relaxation and displacements, in VASP, in the small cell (81 atoms): 2,197 s on 16 vCPUs (AMD EPYC).", "r²SCAN single point at another spin, in VASP, in the small cell, 2 runs (81 atoms): 424 to 532 s each on 16 vCPUs (AMD EPYC)."]}